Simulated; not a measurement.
{"formula": "AgPdIrF6", "space_group": "P4_2nm", "property": "electric field gradients and quadrupole couplings", "method": {"name": "r²SCAN", "program": "dft", "known_error": "These runs use the DFT code's usual PAW data, as the ground state did."}, "notes": ["The gradients are for atoms at rest. Vzz is the tensor's principal value of largest size. A coupling is the size of eQVzz/h, for the isotope's tabulated quadrupole moment Q (Stone, IAEA, INDC(NDS)-0833, 2021). A site's number counts its element's sites in the structure's order.", "Spin–orbit coupling is left out, which can move the gradients at and beside Ir. In our tests it moved some heavy elements' by next to nothing, and Bi's in Bi₂Se₃ by over half.", "The gradients are those of the magnetic state, whose order, uneven filling of the orbitals or slight distortion can give a site a gradient or an asymmetry that the structure's symmetry forbids. Where it makes a site's atoms differ, the largest is given. An NQR line leaves out the hyperfine field of that order, which would split it.", "The remaining notes are on the crystal's structure and ground state.", "The ground state's band edges weren't searched for again with spin–orbit coupling, so its gap with that may be too wide. The ground state's two gaps alone don't show whether spin–orbit coupling has inverted the bands.", "With spin–orbit coupling a gap in r²SCAN is usually too narrow, unless the bands are inverted, so it needn't be nearer the real one than the gap without.", "r²SCAN can choose the wrong magnetic order, or give one to a crystal that really has none."], "caution": "The crystal's structure or ground state is in some doubt; see the notes after the results.", "structure": {"cell": {"a": 5.001, "c": 10.388}, "sites": [["Ag", "2a", 0, 0, 0], ["Pd", "2a", 0, 0, 0.3293], ["Ir", "2a", 0, 0, 0.6661], ["F", "4c", 0.1745, 0.1745, 0.5137], ["F", "4c", 0.1878, 0.1878, 0.8119], ["F", "4c", 0.2166, 0.2166, 0.171]], "relaxed_in": "r²SCAN", "starting_structure": "a calculated one from the Alexandria database"}, "values": {"sites": {"Ag": {"Vzz_1e21_V_per_m2": 3.1, "asymmetry": 0.17}, "Pd": {"Vzz_1e21_V_per_m2": null}, "Ir": {"Vzz_1e21_V_per_m2": 10.1, "asymmetry": 0.2, "Vzz_axis": "along c", "isotope": "191Ir", "quadrupole_coupling_size_MHz": 199, "highest_NQR_line_MHz": 100}, "F1": {"Vzz_1e21_V_per_m2": 14.3, "asymmetry": 0.74}, "F2": {"Vzz_1e21_V_per_m2": 15.5, "asymmetry": 0.59}, "F3": {"Vzz_1e21_V_per_m2": 15.9, "asymmetry": 0.65}}}, "ground_state": {"method": "r²SCAN", "program": "dft", "energy_above_hull_meV_per_atom": 58, "magnetic_order": "antiferromagnetic"}, "notes_on_the_results": {"notes": ["In 10²¹ V/m², Vzz comes out as −2.33 (asymmetry 0.38) at Pd. That isn't given as a value, since it's what is left of large parts that cancel, on which our codes have disagreed.", "By Löwdin's projections in the DFT code, Ir's d orbitals hold 7.06 electrons, and dxy + dx²−y² − (dxz + dyz)/2 − dz² is +0.25, with z along the axis of Vzz. These counts move charge from anions to cations, so they compare only between sites with like neighbours, and to about 0.03 electron. A positive imbalance makes Vzz more positive, but uneven p orbitals, which aren't counted, often outweigh it.", "The gradient at Ir is less sure than the known error says.", "The remaining notes are on the crystal's structure and ground state.", "Without a U, the gap in r²SCAN of a compound with moments on an open d shell can be several times too narrow."]}, "run_times": {"this_property": ["r²SCAN single point with electric field gradients (36 atoms, 72 k-points, spin-polarised): 3.9 min on 16 vCPUs (Intel Xeon).", "r²SCAN single point (36 atoms, 72 k-points, spin-polarised): 2.9 min on 16 vCPUs (AMD EPYC).", "Together these used 1.8 vCPU-hours."]}}